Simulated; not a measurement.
{"formula": "RbLiTiO3", "space_group": "Cmcm", "property": "relaxed structure and formation energy", "method": {"name": "r²SCAN", "program": "dft", "known_error": "On oxides and halides in our tests, it missed measured formation enthalpies by 0.07 eV per atom and volumes by 1% on average. Its competing phases and elements may have used any of our builds. Put on one zero, their energies agreed within 0.13 meV per atom in nine of ten, but about one magnetic run in fifty ended in another state."}, "notes": ["A learned potential took the relaxation's first steps, and DFT finished it. No distortion of lower symmetry was looked for, except any that an order of spins or orbitals brings, so the crystal may be unstable against one.", "The hull is built from a list of measured and predicted phases of these elements, in the same method. Most of those were relaxed by a learned potential and then loosely by DFT, which in a few left the potential's cell as it was.", "In our tests the cohesive energies of 22 transition metals missed by 0.4 eV per atom on average, and a compound carries its elements' errors in proportion.", "A label such as O1 counts that element's sites, in the structure's order.", "The formation energy is relative to bcc Rb, bcc Li, ω-Ti (lower in r²SCAN than its usual form) and O₂ molecules.", "Our list of phases has no other structure of this formula, so none was compared.", "In a wide-gap oxide of Ti, V, Nb, Ta, Mo or W, the gap in r²SCAN is typically 0 to 15% below the measured edge of absorption, by our tests."], "structure": {"cell": {"a": 5.619, "b": 10.271, "c": 5.485}, "sites": [["Rb", "4c", 0, 0.2305, 0.25], ["Li", "4c", 0, 0.9299, 0.25], ["Ti", "4c", 0, 0.5552, 0.25], ["O", "4c", 0, 0.7254, 0.25], ["O", "8e", 0.2717, 0, 0]], "relaxed_in": "r²SCAN", "before_relaxation": {"source": "a calculated one, made by putting other elements into a structure from the Materials Project or the Crystallography Open Database and relaxing it with the learned potential PET-OMat", "space_group": "C2/c", "cell": {"a": 5.692, "b": 10.455, "c": 5.541, "beta": 94}, "sites": [["Rb", "4e", 0, 0.2296, 0.25], ["Li", "4e", 0, 0.9275, 0.25], ["Ti", "4e", 0, 0.5551, 0.25], ["O", "4e", 0, 0.7243, 0.25], ["O", "8f", 0.2275, 0.4996, 0.017]]}}, "values": {"formation_energy_eV_per_atom": -2.721, "energy_above_hull_meV_per_atom": 25, "cohesive_energy_eV_per_atom": 5.31, "band_gap_eV": 3.88, "gap_is_direct": false, "least_direct_gap_eV": 3.95, "density_g_per_cm3": 3.95, "volume_Å3_per_atom": 13.19, "magnetic_order": "none", "dimensions_of_bonding": 3, "is_polar": false, "nearest_neighbours_Å": {"Ti–O": 1.75, "Li–O": 2.1, "Rb–O": 2.78}, "neighbours": {"Rb": "12 O at 2.78 to 3.34 Å, 3 Li (1 at 3.09 and 2 at 3.20 Å) and 3 Ti (1 at 3.33 and 2 at 3.34 Å) [distorted RbO₁₂ cuboctahedron]", "Li": "5 O (1 at 2.10 and 4 at 2.17 Å) [LiO₅ square pyramid]", "Ti": "5 O (1 at 1.75 and 4 at 1.96 Å) [TiO₅ square pyramid]", "O1": "1 Ti at 1.75 Å, 1 Li at 2.10 Å and 4 Rb (2 at 2.78 and 2 at 2.81 Å)", "O2": "2 Ti at 1.96 Å (98° apart), 2 Li at 2.17 Å and 4 Rb (2 at 3.13 and 2 at 3.34 Å)"}, "shortest_distances_of_other_pairs_Å": {"Ti–Ti": 2.97, "Li–Ti": 3.09, "Li–Li": 3.1, "Rb–Rb": 3.95}, "lowest_mixture_of_other_formulas": [{"formula": "Li2TiO3", "space_group": "C2/c", "share_of_atoms": 0.5, "formation_energy_eV_per_atom": -2.871, "structure_is_from": "the Materials Project"}, {"formula": "Rb2TiO3", "space_group": "Cmcm", "share_of_atoms": 0.5, "formation_energy_eV_per_atom": -2.622, "structure_is_by_analogy": true}], "energy_above_that_mixture_meV_per_atom": 25}, "notes_on_the_results": {"notes": ["The crystal's relaxation began in space group C2/c with 12 atoms in the primitive cell, and ended within 0.03 Å of the higher symmetry of space group Cmcm.", "Through its 5 O, Li shares edges with 2 Li and 2 Ti, and corners with 5 Ti. Through its 5 O, Ti shares edges with 2 Li and 2 Ti, and corners with 5 Li. That count leaves out Rb.", "No moments survive from a start with parallel spins.", "The band gap is indirect, from the zone-boundary point k = (0, 1, 0) to Γ. The least direct gap lies at the zone-boundary point k = (0, 1, 0). Here k is in the reciprocal axes of the conventional cell."]}, "run_times": {"relaxation_and_ground_state": ["r²SCAN single point (12 atoms, 60 k-points, spin-polarised): 17 s on 4 vCPUs (Intel Xeon).", "r²SCAN relaxation, 2 runs (12 atoms): 12 s (64 k-points, 3 steps) and 23 s (60 k-points, 9 steps) on 4 vCPUs (Intel Xeon).", "r²SCAN relaxation (12 atoms, 256 k-points, 2 steps): 22 s on 16 vCPUs (Intel Xeon).", "r²SCAN single point with band energies (12 atoms, 64 k-points, bands at 119 k-points): 8 s on 16 vCPUs (Intel Xeon).", "r²SCAN single point with band energies (12 atoms, 64 k-points, bands at 30 k-points): 12 s on 4 vCPUs (Intel Xeon).", "Together these used 12 vCPU-minutes."]}}